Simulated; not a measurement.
{"formula": "Ca4PuH10", "space_group": "R-3m", "property": "plasma frequency and Fermi velocity", "method": {"name": "r²SCAN", "program": "The DFT code and BoltzTraP2 26.3.1", "known_error": "In our tests on 28 metals, its plasma frequencies missed the measured ones by 13% in the median and were mostly too high, most of all in the magnets Fe and FeSn, at 1.7 and 2.6 times the measured."}, "notes": ["BoltzTraP2 interpolated the bands from 299 irreducible k-points. The sums over the Fermi surface are at 300 K, without spin–orbit coupling. The plasma frequency is Drude's, unscreened. All electrons are taken to have one mean free path λ, which isn't calculated. Correlations that make electrons heavier are left out.", "In reality an actinide's 5f bands are much changed by spin–orbit coupling and by correlation, which are left out, so these figures are only a rough guide wherever those bands reach the Fermi level.", "These are the figures of the magnetic order that is given, and can change much with that order.", "The remaining notes are on the crystal's structure and ground state.", "A partly filled 5f shell has several states in r²SCAN, and a calculation can end in one that is up to 0.1 eV per atom above the lowest, with another gap and another ranking of the magnetic orders. In our tests, r²SCAN's volumes for metals with moments on plutonium ran from 6% too small to 10% too large.", "The ground state's moments on plutonium are the spins alone, without the orbital moments that spin–orbit coupling brings. The real moments on plutonium, and their order, may be quite different, and in many such metals they vanish.", "DFT can miss strong correlation in the 5f bands of plutonium, so the real states at the Fermi level may be quite different.", "r²SCAN can give a metal moments that are too large, or that the real one lacks, and can choose the wrong order."], "caution": "Some of these results are doubtful; see the notes after them.", "structure": {"cell": {"a": 3.798, "c": 47.14}, "sites": [["Ca", "6c", 0, 0, 0.2], ["Ca", "6c", 0, 0, 0.4001], ["Pu", "3a", 0, 0, 0], ["H", "6c", 0, 0, 0.0488], ["H", "6c", 0, 0, 0.1502], ["H", "6c", 0, 0, 0.2497], ["H", "6c", 0, 0, 0.3499], ["H", "6c", 0, 0, 0.4498]], "relaxed_in": "r²SCAN", "starting_structure": "a calculated one from the Alexandria database"}, "values": {"plasma_frequency_eV": 0.67, "rms_fermi_velocity_1e5_m_per_s": 2.43, "resistivity_times_mean_free_path_1e-16_ohm_m2": 272, "lowest_plasma_frequency_eV": 0.36, "highest_plasma_frequency_eV": 0.78, "resistivity_times_mean_free_path_along_best_axis_1e-16_ohm_m2": 207, "resistivity_times_mean_free_path_along_worst_axis_1e-16_ohm_m2": 734, "spin_polarisation_of_current_percent": 1}, "ground_state": {"method": "r²SCAN", "program": "dft", "energy_above_hull_meV_per_atom": 23, "magnetic_order": "ferromagnetic", "kind_of_order_is_decided_in_this_method": false}, "notes_on_the_results": {"notes": ["The plasma frequency is 0.78 eV in the ab plane and 0.36 along c, with a root mean square of 0.67.", "The resistivity times λ is 207 × 10⁻¹⁶ Ω m² in the ab plane and 734 along c, with a harmonic mean of 272.", "The mean plasma frequency is 0.48 eV for the majority spin and 0.47 eV for the minority spin, which add in squares. In these sums the two spins have 0.02 and 0.02 states per eV and atom, with root-mean-square velocities of 2.74 and 2.20 × 10⁵ m/s. With one relaxation time, the current's spin polarisation is 1%, in favour of the majority spin.", "In this method it has few carriers, whose number rests on a slight overlap of the bands, so these figures are only rough.", "The remaining notes are on the crystal's structure and ground state.", "The magnetic order is undecided, since the lowest states are too close to rank with confidence.", "Spin–orbit coupling takes the ground state's density of states at the Fermi level from 0.04 to 0.09 per eV per atom."]}, "run_times": {"this_property": ["r²SCAN single point with band energies, 5 runs (15 atoms, 578 k-points, spin-polarised): from 13 s (bands at 44 k-points) to 64 s (bands at 320 k-points) on 16 vCPUs, summing to 3.5 min.", "BoltzTraP2, band interpolation and Boltzmann transport, 3 runs (15 atoms, 6 bands): from 3 s (44 irreducible k-points) to 5 s (299 irreducible k-points) on 4 vCPUs (AMD EPYC), summing to 11 s.", "Together these used 57 vCPU-minutes."]}}